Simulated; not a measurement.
{"formula": "Ir3Si2", "space_group": "P-3m1", "property": "optical response and colour of a metal", "method": {"name": "r²SCAN", "program": "dft", "known_error": "In our tests on 21 metals, its reflectance near 633 nm missed the measured one by 4 percentage points in the median, but by 19 to 28 in copper, TiN and AuAl₂, and in an earlier test by 38 in VN."}, "notes": ["The spectrum is that of independent particles, without local fields or spin–orbit coupling. The free electrons' damping isn't calculated, but taken as 0.1 eV. The transitions between bands are smeared by 0.1 eV, and their lifetimes, which would smooth peaks and dips, are left out.", "A reflectance is a flat surface's at normal incidence, and the colour is that of its mirror reflection in daylight. They and ε are means over polarisations. The film is free-standing and has that mean ε, and the sunlight is AM1.5G. The sphere is far smaller than the wavelength, and a value for a range is a mean over photon energy. The dip is the lowest clear local minimum from 390 to 750 nm, and its place is only rough.", "The lowest plasmon is taken as the first energy at which ε₁ rises through zero with an ε₂ under 2, or under 5 if that zero is sharp. The strongest peak of energy loss can lie far higher. Over 8 eV ε₁ often grazes zero, so the plasmon can be many eV wide, and another zero could have counted. Its energy hasn't been tested against measurement."], "structure": {"cell": {"a": 3.976, "c": 5.152}, "sites": [["Ir", "1a", 0, 0, 0], ["Ir", "2d", "1/3", "2/3", 0.3272], ["Si", "2d", "1/3", "2/3", 0.7952]], "relaxed_in": "r²SCAN", "starting_structure": "a calculated one from the Open Quantum Materials Database"}, "values": {"unscreened_plasma_energy_of_free_electrons_eV": 6.54, "least_unscreened_plasma_energy_over_polarisations_eV": 5.93, "polarisation_of_plasmon_and_onset": "across c", "lowest_plasmon_eV": 22.94, "interband_onset_eV": null, "reflectance_percent": {"450 nm": 46, "550 nm": 45, "633 nm": 43, "650 nm": 43}, "permittivity_at_633_nm": {"ε1": 5.0, "ε2": 14}, "dip_in_reflectance": {"wavelength_nm": 740, "reflectance_percent": 38}, "interband_ε2": {"0.5 eV": 26, "0.75 eV": 18, "1 eV": 10, "1.25 eV": 7.8, "1.5 eV": 7.4, "2 eV": 14, "3 eV": 13, "5 eV": 8.9}, "colour_CIELAB": {"L*": 73, "a*": -2, "b*": -1, "C*": 2}, "sunlight_absorbed_by_an_opaque_piece_percent": 43, "daylight_through_a_10_nm_film_percent": 29, "width_of_hyperbolic_range_eV": 0.0, "absorption_of_a_small_sphere_in_water_um2_per_um3": {"400 to 700 nm": 14, "700 to 1350 nm": 9.5}, "mean_interband_ε2_from_800_to_2500_nm": 13}, "ground_state": {"method": "r²SCAN", "program": "dft", "energy_above_hull_meV_per_atom": 0, "magnetic_order": "none"}, "notes_on_the_results": {"notes": ["The free electrons' plasma energy is 6.54 eV (6.8 across c and 5.9 along c). The plasmon is given for light polarised across c, where the crystal conducts best. That polarisation's ε₁ first rises through zero at 1.59 eV, but with an ε₂ of 8.5 that is too damped to count as a plasmon. The lowest zero that is sharp, or has little loss, is the plasmon at 22.94 eV.", "Up to 8 eV, the mean ε₂ of the transitions between bands has a local peak of 16 at 2.4 eV. For light polarised across c, the ε₂ of the transitions between bands is already over 1 at 0.3 eV, the lowest energy that is looked at, so no onset is given. A clear window, in which it stays under 1 just above the plasmon, is looked for only where the plasmon lies under 5 eV.", "At 633 nm, depending on the polarisation, it reflects 42% across c and 46% along c, a contrast of 4 points.", "Between 0.5 and 5 eV, a small sphere of it in water absorbs with its most prominent peak at 1.49 eV, where its cross-section for each volume is 19 μm² per μm³ and ε is −3.5 + 7.8i for the polarisation that absorbs most. By 5 eV that cross-section has risen further, to 41. The sphere's plasmon needs ε₁ near −3.5 and a small ε₂.", "From 6.93 eV to 7.30 eV, ε₁ is negative for one polarisation and positive for another, and that is the widest of several such stretches. But to count as hyperbolic it has to be larger in size than ε₂ in both, and no such range is 0.05 eV wide. Within that stretch it comes nearest at 7.20 eV, where ε is 0.44 + 6.0i across c and −0.51 + 6.8i along c."]}, "run_times": {"this_property": ["r²SCAN single point with independent-particle optics (5 atoms, 972 k-points, 38 empty bands): 7.8 min on 4 vCPUs (AMD EPYC)."]}}